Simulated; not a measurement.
{"formula": "Ba2Sr6Pd", "space_group": "Fm-3m", "property": "relaxed structure and formation energy", "method": {"name": "r²SCAN", "program": "dft", "known_error": "On alloys and other crystals with few anions or none in our tests, it missed measured formation enthalpies by 0.05 eV per atom and volumes by 1.5% on average. Its competing phases and elements may have used any of our builds. Put on one zero, their energies agreed within 0.13 meV per atom in nine of ten, but about one magnetic run in fifty ended in another state."}, "notes": ["A learned potential took the relaxation's first steps, and DFT finished it. No distortion of lower symmetry was looked for, except any that an order of spins or orbitals brings, so the crystal may be unstable against one.", "The hull is built from a list of measured and predicted phases of these elements, in the same method. Most of those were relaxed by a learned potential and then loosely by DFT, which in a few left the potential's cell as it was.", "In our tests the cohesive energies of 22 transition metals missed by 0.4 eV per atom on average, and a compound carries its elements' errors in proportion.", "The states at the Fermi level are averaged over about 0.1 eV.", "The formation energy is relative to bcc Ba, fcc Sr (ferromagnetic in r²SCAN, unlike the real metal; the moments lower that metal by about 8 meV per Sr atom) and fcc Pd (ferromagnetic in r²SCAN, unlike the real metal; the moments lower that metal by about 10 meV per Pd atom).", "Our list of phases has no other structure of this formula, so none was compared."], "caution": "Some of these results are doubtful; see the notes after them.", "values": {"formation_energy_eV_per_atom": -0.169, "energy_above_hull_meV_per_atom": 4, "cohesive_energy_eV_per_atom": 2.27, "band_gap_eV": 0.0, "states_at_fermi_level_per_eV_per_atom": 0.69, "unenhanced_sommerfeld_coefficient_mJ_per_K2_per_mol_of_atoms": 1.62, "density_g_per_cm3": 3.16, "volume_Å3_per_atom": 52.87, "magnetic_order": "ferromagnetic", "kind_of_order_is_decided_in_this_method": false, "net_moment_μB_per_formula_unit": 0.7, "dimensions_of_bonding": 3, "is_polar": false, "nearest_neighbours_Å": {"Sr–Pd": 3.03, "Ba–Sr": 4.38}, "neighbours": {"Ba": "12 Sr at 4.38 Å [cuboctahedron]", "Sr": "1 Pd at 3.03 Å, 4 Sr at 4.29 Å and 4 Ba at 4.38 Å", "Pd": "6 Sr at 3.03 Å [octahedron]"}, "lowest_mixture_of_other_formulas": [{"formula": "Sr6Pd", "space_group": "Pnma", "share_of_atoms": 0.733, "formation_energy_eV_per_atom": -0.217, "structure_is_from": "Alexandria"}, {"formula": "Ba13Sr2", "space_group": "P-1", "share_of_atoms": 0.241, "formation_energy_eV_per_atom": -0.022, "structure_is_from": "Alexandria"}, {"formula": "Ba2SrPd", "space_group": "Immm", "share_of_atoms": 0.026, "formation_energy_eV_per_atom": -0.367, "structure_is_from": "Alexandria"}], "energy_above_that_mixture_meV_per_atom": 4}, "structure": {"cell": {"a": 12.393}, "sites": [["Ba", "8c", 0.25, 0.25, 0.25], ["Sr", "24e", 0.2448, 0, 0], ["Pd", "4a", 0, 0, 0]], "relaxed_in": "r²SCAN", "before_relaxation": {"source": "a calculated one from the Alexandria database", "space_group": "Fm-3m", "cell": {"a": 12.324}, "sites": [["Ba", "8c", 0.25, 0.25, 0.25], ["Sr", "24e", 0.2457, 0, 0], ["Pd", "4a", 0, 0, 0]]}}, "notes_on_the_results": {"notes": ["The relaxed crystal is itself among the listed phases, one from Alexandria.", "The magnetic order is undecided, since no order with opposed spins was tried. DFT often gives a metal weak moments that the real one lacks, so this one's may not be real."]}, "run_times": {"relaxation_and_ground_state": ["The learned potential PET-MAD, first guess at the structure, which DFT may not use (9 atoms): 14 s on 4 vCPUs (AMD EPYC).", "r²SCAN single point, 5 runs (9 atoms): from 8 s (4×4×4 k-mesh, light settings) to 25 s (4×4×4 k-mesh, spin-polarised, light settings) on 4 vCPUs (AMD EPYC), summing to 95 s.", "r²SCAN relaxation, 3 runs (9 atoms): from 8 s (6×6×6 k-mesh, 3 steps) to 28 s (5×5×5 k-mesh, spin-polarised, 5 steps) on 16 vCPUs (AMD EPYC), summing to 53 s.", "r²SCAN single point with band energies (9 atoms, 6×6×6 k-mesh, bands at 32 k-points, spin-polarised): 25 s on 16 vCPUs (AMD EPYC).", "Together these used 28 vCPU-minutes."]}}